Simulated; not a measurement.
{"formula": "PdP4", "space_group": "P2_1/c", "property": "electric field gradients and quadrupole couplings", "method": {"name": "r²SCAN", "program": "dft", "known_error": "In our tests on 74 crystals, 83 quadrupole couplings of various elements lay typically 10% from the measured ones, and within 25% four times in five, though small ones can be far off."}, "notes": ["The gradients are for atoms at rest. Vzz is the tensor's principal value of largest size. A site's number counts its element's sites in the structure's order."], "caution": "Some of these results are doubtful; see the notes after them.", "structure": {"cell": {"a": 4.994, "b": 4.921, "c": 7.009, "beta": 99.54}, "sites": [["Pd", "2a", 0, 0, 0], ["P", "4e", 0.2297, 0.1938, 0.7505], ["P", "4e", 0.3901, 0.6367, 0.0864]], "relaxed_in": "r²SCAN", "starting_structure": "a calculated one, made by putting other elements into a structure from the Materials Project or the Crystallography Open Database and relaxing it with the learned potential PET-OMat"}, "values": {"sites": {"Pd": {"Vzz_1e21_V_per_m2": null}, "P1": {"Vzz_1e21_V_per_m2": -5.76, "asymmetry": 0.85, "Vzz_axis": "at 89° to its shortest bond (to P)"}, "P2": {"Vzz_1e21_V_per_m2": -4.76, "asymmetry": 0.13, "Vzz_axis": "at 61° to its shortest bond (to P)"}}}, "ground_state": {"method": "r²SCAN", "program": "dft", "energy_above_hull_meV_per_atom": 50, "magnetic_order": "none"}, "notes_on_the_results": {"notes": ["In 10²¹ V/m², Vzz comes out as −2.34 (asymmetry 0.60) at Pd. That isn't given as a value, since it's what is left of large parts that cancel, on which our codes have disagreed.", "By Löwdin's projections, P1's p orbital along the axis of Vzz holds 1.35 electrons, and the two across it 1.04 each on average; P2's p orbital along the axis of Vzz holds 1.30 electrons, and the two across it 1.01 each on average. These counts move charge from anions to cations, so they compare only between sites with like neighbours, and to about 0.03 electron. In our tests such counts followed large changes of a gradient, but not always those of about 10%.", "Where the asymmetry is near 1, Vzz's sign and axis say little."]}, "run_times": {"this_property": ["r²SCAN single point with electric field gradients, 2 runs (10 atoms): 15 s (1,120 k-points) and 24 s (2,340 k-points) on 16 vCPUs (AMD EPYC).", "r²SCAN single point (10 atoms, 540 k-points): 13 s on 16 vCPUs (AMD EPYC).", "Together these used 14 vCPU-minutes."]}}